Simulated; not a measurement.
{"formula": "In3GaBi2", "space_group": "Pmc2_1", "property": "band gap", "method": {"name": "HSE06, without phonons or spin–orbit coupling, but for the values that name the coupling", "program": "dft", "known_error": "In our tests HSE06 closed several narrow gaps, of up to 0.3 eV, and an optical one of 0.75 eV. A zero can also be false where the real crystal has a lower symmetry."}, "caution": "The crystal's structure or ground state is in some doubt; see the notes after the results.", "values": {"band_gap_eV": 0.0, "band_gap_with_spin_orbit_eV": 0.0}, "structure": {"cell": {"a": 5.036, "b": 9.989, "c": 6.575}, "sites": [["In", "2a", 0, 0.0024, 0], ["In", "2a", 0, 0.3473, 0.4676], ["In", "2b", 0.5, 0.1603, 0.8054], ["Ga", "2b", 0.5, 0.4998, 0.2635], ["Bi", "2a", 0, 0.3437, 0.9323], ["Bi", "2b", 0.5, 0.1853, 0.3317]], "relaxed_in": "r²SCAN+rVV10", "starting_structure": "a calculated one from the Alexandria database"}, "ground_state": {"method": "r²SCAN+rVV10", "program": "dft", "energy_above_hull_meV_per_atom": 97, "band_gap_eV": 0.0, "band_gap_with_spin_orbit_eV": 0.0, "magnetic_order": "none"}, "notes_on_the_results": {"notes": ["When HSE06 is made self-consistent with spin–orbit coupling, there is still no gap.", "The remaining notes are on the crystal's structure and ground state.", "The crystal's relaxation moved far from the starting structure."]}, "run_times": {"this_property": ["HSE06 single point with band energies (12 atoms, 64 k-points, bands at 8 k-points): 55 s on 16 vCPUs (Intel Xeon).", "r²SCAN+SOC single point with band energies (12 atoms, 80 k-points, with a search for the band edges over many further k-points): 43 s on 16 vCPUs (Intel Xeon).", "HSE06+SOC single point with band energies (12 atoms, 64 k-points, bands at 5 k-points): 11 min on 32 vCPUs (Intel Xeon).", "r²SCAN single point (12 atoms, 36 k-points): 11 s on 4 vCPUs (Intel Xeon).", "r²SCAN single point (12 atoms, 280 k-points): 15 s on 16 vCPUs (Intel Xeon).", "r²SCAN single point with band energies (12 atoms, 140 k-points, bands at 150 k-points): 38 s on 16 vCPUs (Intel Xeon).", "Together these used 6.8 vCPU-hours."]}}